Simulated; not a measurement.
{"formula": "C22H15ClN2", "space_group": "P-1", "property": "effective masses", "method": {"name": "r²SCAN+rVV10 without spin–orbit coupling or phonons, as the bare bands' conductivity masses, averaged over each edge's carriers at 300 K", "program": "The DFT code and BoltzTraP2 26.3.1"}, "notes": ["A carrier's mass is the harmonic mean over directions.", "The distance to the next band is the least at one k-point, among the states within 0.1 eV of the edge.", "A density-of-states mass gives the effective density of states at 300 K, and can lie under the conductivity mass where a band isn't parabolic.", "Values are capped at 50 mₑ. A heavier mass is only rough, and the interpolation's noise can make it far too light.", "Coordinates of k are in the reciprocal axes of the conventional cell.", "The remaining notes are on the crystal's structure and ground state.", "In a crystal of molecules, the gap in r²SCAN+rVV10 was typically 35 to 45% narrower than by G₀W₀ in our tests."], "values": {"electron_mass_mₑ": 13, "electron_masses_by_direction_mₑ": {"at 4° from [111]": 6.6, "at 10° from [1−10]": 17, "at 5° from [11−1]": "over 50"}, "electron_density_of_states_mass_mₑ": 10, "effective_density_of_conduction_states_at_300_K_per_cm3": 8.2e+20, "conduction_bottom_at": "near k = (0.2, 0.25, −0.49)", "distance_to_the_next_conduction_band_eV": 0.01, "hole_mass_mₑ": 3.2, "hole_masses_by_direction_mₑ": {"at 2° from [101]": 2.0, "at 12° from [10−1]": 2.4, "normal to the ac plane": "over 50"}, "hole_density_of_states_mass_mₑ": 3.7, "effective_density_of_valence_states_at_300_K_per_cm3": 1.8e+20, "valence_top_at": "zone-boundary point k = (0.5, −0.5, 0.5)", "distance_to_the_next_valence_band_eV": 0.16}, "structure": {"cell": {"a": 8.442, "b": 10.098, "c": 10.643, "alpha": 110.88, "beta": 90.3, "gamma": 107.44}, "sites": [["C", "2i", 0.0012, 0.4625, 0.1885], ["C", "2i", 0.0325, 0.5799, 0.3127], ["C", "2i", 0.035, 0.9616, 0.1976], ["C", "2i", 0.0551, 0.8287, 0.7872], ["C", "2i", 0.0805, 0.9622, 0.7676], ["C", "2i", 0.0843, 0.2308, 0.1564], ["C", "2i", 0.1154, 0.3744, 0.1324], ["C", "2i", 0.1245, 0.2473, 0.5709], ["C", "2i", 0.1506, 0.5493, 0.8798], ["C", "2i", 0.1746, 0.0178, 0.1406], ["C", "2i", 0.1742, 0.6424, 0.4186], ["C", "2i", 0.1966, 0.1501, 0.1202], ["C", "2i", 0.2115, 0.4376, 0.7948], ["C", "2i", 0.2283, 0.5483, 0.4656], ["C", "2i", 0.2268, 0.6479, 0.0103], ["C", "2i", 0.2597, 0.7968, 0.4744], ["C", "2i", 0.2638, 0.2082, 0.5801], ["C", "2i", 0.3537, 0.3962, 0.8048], ["C", "2i", 0.3615, 0.6073, 0.568], ["C", "2i", 0.3807, 0.2823, 0.6987], ["C", "2i", 0.3914, 0.8556, 0.5777], ["C", "2i", 0.4415, 0.761, 0.6256], ["H", "2i", 0.0169, 0.8576, 0.2126], ["H", "2i", 0.0331, 0.1959, 0.4817], ["H", "2i", 0.1095, 0.3474, 0.0226], ["H", "2i", 0.1455, 0.7695, 0.7588], ["H", "2i", 0.1633, 0.4286, 0.4223], ["H", "2i", 0.1914, 1.0072, 0.726], ["H", "2i", 0.2445, 0.4459, 0.1742], ["H", "2i", 0.223, 0.8698, 0.4346], ["H", "2i", 0.2648, 0.9591, 0.1115], ["H", "2i", 0.2839, 0.121, 0.4934], ["H", "2i", 0.4024, 0.5333, 0.6035], ["H", "2i", 0.4419, 0.457, 0.8962], ["H", "2i", 0.4561, 0.9755, 0.6213], ["H", "2i", 0.4562, 0.193, 0.2935], ["H", "2i", 0.4915, 0.2512, 0.7063], ["N", "2i", 0.0968, 0.3595, 0.6776], ["N", "2i", 0.2911, 0.7278, 0.1191], ["Cl", "2i", 0.3719, 0.2147, 0.0461]], "relaxed_in": "r²SCAN+rVV10", "starting_structure": "a measured one from the Crystallography Open Database"}, "ground_state": {"method": "r²SCAN+rVV10", "program": "dft", "energy_above_hull_meV_per_atom": 237, "magnetic_order": "none"}, "notes_on_the_results": {"notes": ["Electrons, whose edge lies at a point near k = (0.2, 0.25, −0.49): 6.64 mₑ at 4° from [111], 16.8 at 10° from [1−10] and 53 at 5° from [11−1], with a harmonic mean of 13.1. Their density-of-states mass, with all bands and valleys, is 10.2 mₑ. At the edge's own wavevector, the next band lies 0.10 eV higher. Among the states within 0.1 eV of the edge, that vertical distance falls to about 0.01 eV.", "Holes, whose edge lies at the zone-boundary point k = (0.5, −0.5, 0.5): 2.04 mₑ at 2° from [101], 2.36 at 12° from [10−1] and 72 normal to the ac plane, with a harmonic mean of 3.23. Their density-of-states mass, with all bands and valleys, is 3.68 mₑ. At the edge's own wavevector, the next band lies 0.32 eV lower. Among the states within 0.1 eV of the edge, that vertical distance falls to about 0.16 eV.", "The remaining notes are on the crystal's structure and ground state.", "Its volume ends 7% smaller than in the measured structure from which it began. The calculation leaves out thermal and zero-point expansion."], "on_the_method": {"known_error": "We have no test on crystals of molecules or on bands as narrow as its electrons' and holes', whose masses depend strongly on the functional, and whose real carriers often hop as small polarons."}}, "run_times": {"this_property": ["r²SCAN+rVV10 single point with band energies, 5 runs (80 atoms, 12 k-points): from 9 s (bands at 1 k-point) to 3.2 min (bands at 320 k-points) on 16 vCPUs (Intel Xeon), summing to 7.1 min.", "BoltzTraP2, band interpolation and Boltzmann transport (80 atoms, 6 bands, 280 irreducible k-points): 2 s on 4 vCPUs (Intel Xeon).", "Together these used 1.9 vCPU-hours."]}}